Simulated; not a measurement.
{"formula": "LaAu2AlSi", "space_group": "P4/nmm", "property": "band gap", "method": {"name": "HSE06, without phonons or spin–orbit coupling", "program": "dft", "known_error": "In our tests HSE06 closed several narrow gaps, of up to 0.3 eV, and an optical one of 0.75 eV. A zero can also be false where the real crystal has a lower symmetry."}, "structure": {"origin_choice": 2, "cell": {"a": 4.36, "c": 10.599}, "sites": [["La", "2c", 0.25, 0.25, 0.2402], ["Au", "2a", 0.75, 0.25, 0], ["Au", "2c", 0.25, 0.25, 0.6332], ["Al", "2b", 0.75, 0.25, 0.5], ["Si", "2c", 0.25, 0.25, 0.866]], "relaxed_in": "r²SCAN", "starting_structure": "a guess, made by putting other elements into another crystal's structure, and relaxing or resizing it with learned potentials"}, "values": {"band_gap_eV": 0.0, "band_gap_with_spin_orbit_eV": null}, "ground_state": {"method": "r²SCAN", "program": "dft", "energy_above_hull_meV_per_atom": 0, "band_gap_eV": 0.0, "band_gap_with_spin_orbit_eV": 0.0, "magnetic_order": "none"}, "notes_on_the_results": {"notes": ["HSE06 with spin–orbit coupling wasn't run, since so plain a metal would have no gap with it either."]}, "run_times": {"this_property": ["HSE06 single point with band energies (10 atoms, 72 k-points, bands at 9 k-points): 23 s on 16 vCPUs (AMD EPYC)."]}}